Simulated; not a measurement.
{"formula": "ZnMoF6", "space_group": "P-31c", "property": "orbital make-up of the electronic states", "method": {"name": "r²SCAN+U (U = 2.7 eV on Mo), with Löwdin's projections of the states", "program": "our DFT code", "known_error": "In our tests on eleven compounds of Cr to Ni, VASP's U, which acts on other orbitals than our DFT code's, gave the d states 1 to 9 points more of the valence edge, in one made the lowest empty state another band's, and moved the d states' centre up by up to 0.4 eV and the anion's p down by up to 0.6 in the five where those were compared, while another choice of orbitals often changes a share by 10 to 60% of itself."}, "notes": ["Our DFT code projects the states on free atoms' orbitals, made orthogonal by Löwdin's method, and our own script averages over energy, so counts and shares are approximate.", "A shell's centre is the mean energy of the middle 80% of its filled states, over all its element's atoms, and its marks are the means around their 10% and 90% points. Its count includes its share of the bonds, so a formally empty shell has one too.", "What a shell has below the lowest energy that is counted, as in the 2s bands of N, O and F, is left out, so its count can be short.", "In our tests against measurement (in arXiv:1505.05245 and arXiv:2007.11150), r²SCAN put the d states of Zn and Cd 1.6 to 3.2 eV too high.", "Energies are from the valence-band top, and states are counted down to −12 eV, or −17 for Zn 3d. A shell may have gaps between its marks, so its centre is a mean and needn't be a level. Weight in a distant band can pull a mark far out, and the centre too.", "The U lowers the filled states of the shell that it acts on and raises the empty ones, so these figures depend on its size.", "The shares of the highest filled and the lowest empty state are means over any states that are degenerate with them. Those within 0.3 eV can differ, since a flatter band nearby can outweigh that state.", "The rest of the states lies in shells that aren't named, such as most elements' outer s, or in no orbital, as between the atoms. Most metals' empty p shells aren't projected on, so their neighbours' counts and shares take in part of that weight.", "The remaining notes are on the crystal's structure and ground state.", "The gap in r²SCAN+U may be too narrow, but a U on Mo or W can also open a gap in a crystal that is really a metal.", "r²SCAN+U can choose the wrong magnetic order, or give one to a crystal that really has none."], "caution": "The crystal's structure or ground state is in some doubt; see the notes after the results.", "structure": {"cell": {"a": 4.979, "c": 9.565}, "sites": [["Zn", "2c", "1/3", "2/3", 0.25], ["Mo", "2b", 0, 0, 0], ["F", "12i", 0.0235, 0.3269, 0.1237]], "relaxed_in": "r²SCAN+U (U = 2.7 eV on Mo)", "starting_structure": "a calculated one from the Alexandria database"}, "values": {"filled_shells": {"Zn 3d": {"electrons_per_atom": 10.0, "centre_eV": -4.34, "lower_mark_eV": -6.2, "upper_mark_eV": -2.5}, "Mo 4d": {"electrons_per_atom": 3.4, "centre_eV": -3.74, "lower_mark_eV": -6.8, "upper_mark_eV": -0.1}, "F 2p": {"electrons_per_atom": 5.6, "centre_eV": -4.32, "lower_mark_eV": -6.4, "upper_mark_eV": -2.8}}, "shares_within_0.3_eV_of_the_valence_band_top_percent": {"Mo 4d": 58, "F 2p": 38, "Zn 3d": 1, "the rest": 3}, "shares_within_0.3_eV_of_the_conduction_band_bottom_percent": {"Mo 4d": 75, "F 2p": 21, "the rest": 4}, "shares_of_the_highest_filled_state_percent": {"Mo 4d": 56, "F 2p": 40, "Zn 3d": 1, "the rest": 2}, "shares_of_the_lowest_empty_state_percent": {"Mo 4d": 74, "F 2p": 19, "the rest": 6}}, "ground_state": {"method": "r²SCAN+U", "program": "our DFT code", "energy_above_hull_meV_per_atom": 6, "magnetic_order": "antiferromagnetic", "kind_of_order_is_decided_in_this_method": false}, "notes_on_the_results": {"notes": ["The remaining notes are on the crystal's structure and ground state.", "The crystal lies 6 meV per atom above another structure of this formula, one from the Materials Project in space group R-3.", "The magnetic order is undecided, since the lowest states are too close to rank with confidence.", "The gap depends on the order: in r²SCAN+U and on the same k-points, another state, with a net moment of 2.0 μB per formula unit, has a gap that is 0.06 eV narrower.", "The electrons with a U may settle in several states, and this is the lowest that a search found in this cell."]}, "run_times": {"this_property": ["Our DFT code, r²SCAN+U single point with density of states (32 atoms, 45 k-points, 462-point k-mesh for the density of states, spin-polarised): 54 s on 16 vCPUs (AMD EPYC)."]}}